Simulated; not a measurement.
{"formula": "Sr2BiAlTe5", "space_group": "Cmc2_1", "property": "band gap under pressure", "method": {"name": "r²SCAN+rVV10, from cells of slightly less and more volume with the shape and atoms relaxed, at 0 K", "program": "dft", "known_error": "In our tests of r²SCAN on nine mostly stiff crystals without moments, the gap's dE/d ln V was on average 1.0 eV from the measured one and its dE/dP 7 meV per GPa, though a soft crystal's error per GPa can be many times that."}, "notes": ["The slopes leave out spin–orbit coupling, which can change them.", "The remaining notes are on the crystal's structure and ground state.", "Without spin–orbit coupling, the gap in r²SCAN+rVV10 of a compound of Pb, Bi or Po can be far wider than the real one, as it is in PbTe and Bi₂Te₃.", "With spin–orbit coupling a gap in r²SCAN+rVV10 is usually too narrow, so it needn't be nearer the real one than the gap without."], "caution": "Some of these results are doubtful; see the notes after them.", "values": {"gap_slope_with_pressure_meV_per_GPa": -10.8, "gap_slope_with_log_volume_eV": 0.38, "least_direct_gap_slope_with_log_volume_eV": 0.74, "hydrostatic_bulk_modulus_GPa": 35.4}, "structure": {"cell": {"a": 4.393, "b": 19.817, "c": 13.879}, "sites": [["Sr", "4a", 0, 0.1132, 0], ["Sr", "4a", 0, 0.1248, 0.356], ["Bi", "4a", 0, 0.2058, 0.6531], ["Al", "4a", 0, 0.4417, 0.2587], ["Te", "4a", 0, 0.0371, 0.6514], ["Te", "4a", 0, 0.2856, 0.9996], ["Te", "4a", 0, 0.3151, 0.3192], ["Te", "4a", 0, 0.3555, 0.6765], ["Te", "4a", 0, 0.4943, 0.9198]], "relaxed_in": "r²SCAN+rVV10", "starting_structure": "a calculated one from the Alexandria database"}, "ground_state": {"method": "r²SCAN+rVV10", "program": "dft", "energy_above_hull_meV_per_atom": 17, "band_gap_eV": 1.52, "band_gap_with_spin_orbit_eV": 1.05, "magnetic_order": "none"}, "notes_on_the_results": {"notes": ["With 2% less and more volume (steps of 0.02 in ln V), and the shape and atoms relaxed, the pressure changes by +0.74 and −0.68 GPa, which is a bulk modulus of 35.4 GPa. Each 1% of volume changes a by 0.24%, b by 0.43% and c by 0.34%.", "The r²SCAN+rVV10 gap changes by −9 meV when squeezed and by +6 meV when stretched, so dE/d ln V is 0.38 eV and dE/dP is −10.8 meV per GPa.", "The least direct gap changes by −16 meV when squeezed and by +13 meV when stretched, so its dE/d ln V is 0.74 eV and its dE/dP is −20.9 meV per GPa.", "A slope of under 1 eV in the volume is within the method's error, so even its sign is unsure."]}, "run_times": {"this_property": ["r²SCAN+rVV10 relaxation in a fixed cell, 8 runs (18 atoms, 80 k-points): from 39 s (3 steps) to 1.9 min (6 steps) on 16 vCPUs (AMD EPYC), summing to 8.0 min.", "r²SCAN+rVV10 single point with band energies, 3 runs (18 atoms, 20 k-points, bands at 21 k-points): 15 to 18 s each on 16 vCPUs (AMD EPYC), summing to 50 s.", "Together these used 2.4 vCPU-hours."]}}